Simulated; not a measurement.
{"formula": "Pb5ZrTi4O15", "space_group": "Cmm2", "property": "point defect", "of": {"defect": "Pb vacancy", "site": ["Pb", "2a", 0, 0, 0]}, "method": {"name": "HSE06 supercell at one k-point, with the atoms held where r²SCAN left them after a search in PBEsol, and corrected for its size", "program": "VASP 6.6.1, with our DFT code for the band gap and the permittivities, and pydefect 0.10.1 for the correction"}, "notes": ["At a charge of 0 or above, the vacancy's holes can bond the anions around it in many ways. So further starting structures brought those anions together, or moved one towards the empty site. The most promising new structures, if any, were also relaxed in r²SCAN, and count where it finds them clearly lower. A still lower one isn't ruled out.", "Only the nearest neighbours are listed, so longer bonds may be left out.", "In such a compound of Pb and Ti, HSE06's gap may be too wide as well as too narrow, and the levels' depths err with it.", "The remaining notes are on the crystal's structure and ground state.", "The gap in r²SCAN is typically 20 to 30% too narrow, by our tests."], "caution": "Some of these results are doubtful; see the notes after them.", "values": {"host_band_gap_eV": 3.21, "stable_charges": null, "transition_levels": [{"charges": "+4/0", "above_valence_band_eV": null, "below_conduction_band_eV": null}, {"charges": "0/-2", "above_valence_band_eV": 0.17, "below_conduction_band_eV": 3.03}]}, "structure": {"cell": {"a": 5.526, "b": 27.645, "c": 4.381}, "sites": [["Pb", "2a", 0, 0, 0], ["Pb", "4e", 0, 0.2004, -0.0056], ["Pb", "4e", 0, 0.3974, 0.9962], ["Zr", "2b", 0, 0.5, 0.4433], ["Ti", "4e", 0, 0.1025, 0.4478], ["Ti", "4e", 0, 0.2991, 0.4461], ["O", "2b", 0, 0.5, 0.8924], ["O", "4c", 0.25, 0.25, 0.3507], ["O", "4e", 0, 0.103, 0.8459], ["O", "4e", 0, 0.2997, 0.8443], ["O", "8f", 0.2403, 0.0529, 0.3517], ["O", "8f", 0.2484, 0.3485, 0.3477]], "relaxed_in": "r²SCAN", "starting_structure": "a calculated one from the Materials Project"}, "ground_state": {"method": "r²SCAN", "program": "our DFT code", "energy_above_hull_meV_per_atom": 10, "magnetic_order": "none"}, "notes_on_the_results": {"notes": ["Charges from +4 to −2 were calculated, in a supercell of 100 atoms whose images lie 10.4 Å apart. There, at one mean-value k-point, away from Γ, VASP relaxed 39 defect structures with PBEsol, and then, with r²SCAN, the best at each charge that the defect held. A relaxation stops, often at its first step in the second functional, once it is predicted to gain under 4 meV more in the first or 8 meV in the second, and that gain is counted. One that runs out of steps may have up to 50 meV left. The size correction (after Kumagai and Oba) uses a static permittivity of 19 to 84 by axis. Of three sites it is on the one that is lowest at a charge of −2, by 0.22 and 0.29 eV in PBEsol. Its other charges were started only there, and on another site its levels may differ.", "VASP then ran HSE06 on five of the defect's structures and on the perfect cell, with the atoms held. Those are the states that were stable in r²SCAN or might become so, and the hybrid hasn't tested any other charge. The valence-band top is the perfect cell's highest level, moved by r²SCAN's step from its k-point to the true top, and the gap of 3.2 eV is HSE06's by our DFT code. These values leave out spin–orbit coupling, which narrows the ground state's gap by 0.03 eV.", "As the Fermi level rises through the gap, the defect's charge seems to go from +4 to 0, then −2. (+4/0) isn't settled: at a charge of +3, its electron might trap itself in so polar a crystal, and no distortion that would trap it was calculated. Whatever that state's energy, the charges +4 and +2 cross 0.14 eV above the valence-band top and 3.07 eV below the conduction-band bottom. The charge of 0 may not be stable at all, since the state at a charge of +1 may lie lower. (0/−2) lies 0.17 eV above the valence-band top and 3.03 eV below the conduction-band bottom. It takes more than one electron at once (negative U), and there the charge −1 lies 0.16 eV higher by a hydrogen-like estimate.", "Counting from the valence-band top, the study from r²SCAN's energies, in the same gap, has (0/−2) at 0.12 eV.", "At a charge of −2, its 8 nearest O (at first 2.50 to 2.93 Å away) move about 0.15 Å outwards. At a charge of 0, its 8 nearest O (at first 2.50 to 2.93 Å away) move by 0.1 to 0.7 Å outwards. At a charge of +4, one O atom nearby moves 2.5 Å, into the empty site, and then has 2 O at 1.47 Å.", "At a charge of +4, HSE06 leaves a force of 1.6 eV/Å, net of any in the perfect cell, on an atom, so that state might gain up to some tenths of an eV by relaxing.", "These further numbers aren't settled. By HSE06's own states, at +4, +2, 0, −1 and −2, (+4/0) lies 0.06 eV above the valence-band top."], "on_the_method": {"known_error": "This sort of defect wasn't checked systematically, but donors' levels deeper than 0.1 eV were 0.3 eV from measured ones on average, and anion vacancies' 0.5 eV."}}, "run_times": {"this_property": ["Our DFT code, r²SCAN single point (25 atoms, 30 k-points): 22 s on 4 vCPUs (AMD EPYC).", "Our DFT code, HSE06 single point with band energies (25 atoms, 30 k-points, bands at 4 k-points): 4.1 min on 16 vCPUs (AMD EPYC).", "Our DFT code, r²SCAN single point with band energies (25 atoms, 72 k-points, bands at 4 k-points): 44 s on 4 vCPUs (AMD EPYC).", "Our DFT code, r²SCAN DFPT Γ-point phonons, permittivity and Born charges with their ground state (25 atoms, 30 k-points, further k-points of its own for the field's response): 2.4 min on 16 vCPUs (AMD EPYC).", "Our DFT code, r²SCAN DFPT Γ-point phonons with their ground state (25 atoms, 100 k-points): 3.1 min on 16 vCPUs (AMD EPYC).", "pydefect, finite-size charge corrections, 47 runs: 2 to 10 s each on 4 vCPUs (AMD EPYC), summing to 2.6 min.", "Its runs, timed or not, include those on the perfect crystal, and the semilocal search for the defect's structures."]}}